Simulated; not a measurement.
{"series": "the step X–H + H′₂ → X–H′ + HH′ (X is the site's own atom), at the dangling bonds in a stack of amorphous SiO₂ on monolayer MoS₂", "what_changes": "the site", "about": "These values are gathered from the members' own records, and the series may have further members that aren't given here. A pair of members is compared in the methods that have both. The methods disagree on it if two put it in opposite orders, each by more than any stated margin, and it's otherwise too close to tell if one is within that margin. Signs are counted likewise. A percentage is null where the mean size is within the margin. Agreement between methods doesn't show that they're right.", "quantities": [{"quantity": "the barrier from the start, in eV", "methods_and_checks": ["Plane-wave PAW DFT, with waves that fade out about a cutoff of 510 eV and end at 561, the one k-point (¼, ¼, ¼) and 0.01 eV of Gaussian smearing. A learned potential proposed each route, and r²SCAN and HSE06 each relaxed its ends and its elastic band, unless a member's note says otherwise. The other hybrids are single points on HSE06's path, and the other functionals on r²SCAN's. Each member has its own lowest route, so the partner atoms can differ, as well as what the series changes. A route has a start and an end. Each is this route's own local minimum, with the reactants or the products side by side, and their lowest form can lie well under it. In this stack r²SCAN has rVV10 and HSE06 has D3(BJ), and the others have no dispersion. Against 10 measured activation energies of H₂'s reaction with dangling bonds and of the H's loss, with zero-point terms, HSE06 was 0.35 eV off on average (16% of their size). That missed our marks, but beat predicting no change between like cases. The others' mean misses were: HISS 0.36 eV (17%), r²SCAN 0.39 eV (18%). At the Si and Ge of a channel, its barriers counted from H₂ in the gas were on average 0.33 eV too low (21%), and its energies to free an H atom 0.48 eV too high (18%). Some of the measured barriers count from H₂ dissolved in the oxide, which could move that first error by 0.1 eV (6%) either way. Those are all in Si, SiGe, SiC or SiO₂, and no other material's, passivant's or step's energy was checked."], "members": [{"member": "a dangling bond on O, backed by one Si, at H179, 1.6 Å into the amorphous SiO₂ from interface 1, monolayer MoS₂ under amorphous SiO₂", "HSE06": 2.1, "HISS": 2.32, "r²SCAN": 1.98, "RPBE": 2.07}, {"member": "a dangling bond on O, backed by one Si, at H182, 1.1 Å into the amorphous SiO₂ from interface 2, monolayer MoS₂ over amorphous SiO₂", "HSE06": 3.03, "HISS": 3.25, "r²SCAN": 2.95, "RPBE": 3.04}], "agreement": {"margin": 0.05, "all methods": {"on_each_member's_sign": {"agree": 2, "disagree": 0}, "on_each_pair's_order": {"agree": 1, "disagree": 0}}, "HISS against HSE06": {"on_each_member's_sign": {"agree": 2, "disagree": 0}, "on_each_pair's_order": {"agree": 1, "disagree": 0}, "mean_difference": 0.22, "mean_absolute_difference_as_percent_of_the_mean_size": 8.6, "mean_absolute_difference_in_changes_between_members_as_percent_of_their_mean_size": 0.0}, "r²SCAN against HSE06": {"on_each_member's_sign": {"agree": 2, "disagree": 0}, "on_each_pair's_order": {"agree": 1, "disagree": 0}, "mean_difference": -0.1, "mean_absolute_difference_as_percent_of_the_mean_size": 3.9, "mean_absolute_difference_in_changes_between_members_as_percent_of_their_mean_size": 4.3}, "RPBE against HSE06": {"on_each_member's_sign": {"agree": 2, "disagree": 0}, "on_each_pair's_order": {"agree": 1, "disagree": 0}, "mean_difference": -0.01, "mean_absolute_difference_as_percent_of_the_mean_size": 0.8, "mean_absolute_difference_in_changes_between_members_as_percent_of_their_mean_size": 4.3}}}, {"quantity": "the reverse barrier, in eV", "methods_and_checks": ["Plane-wave PAW DFT, with waves that fade out about a cutoff of 510 eV and end at 561, the one k-point (¼, ¼, ¼) and 0.01 eV of Gaussian smearing. A learned potential proposed each route, and r²SCAN and HSE06 each relaxed its ends and its elastic band, unless a member's note says otherwise. The other hybrids are single points on HSE06's path, and the other functionals on r²SCAN's. Each member has its own lowest route, so the partner atoms can differ, as well as what the series changes. A route has a start and an end. Each is this route's own local minimum, with the reactants or the products side by side, and their lowest form can lie well under it. In this stack r²SCAN has rVV10 and HSE06 has D3(BJ), and the others have no dispersion. Against 10 measured activation energies of H₂'s reaction with dangling bonds and of the H's loss, with zero-point terms, HSE06 was 0.35 eV off on average (16% of their size). That missed our marks, but beat predicting no change between like cases. The others' mean misses were: HISS 0.36 eV (17%), r²SCAN 0.39 eV (18%). At the Si and Ge of a channel, its barriers counted from H₂ in the gas were on average 0.33 eV too low (21%), and its energies to free an H atom 0.48 eV too high (18%). Some of the measured barriers count from H₂ dissolved in the oxide, which could move that first error by 0.1 eV (6%) either way. Those are all in Si, SiGe, SiC or SiO₂, and no other material's, passivant's or step's energy was checked."], "members": [{"member": "a dangling bond on O, backed by one Si, at H179, 1.6 Å into the amorphous SiO₂ from interface 1, monolayer MoS₂ under amorphous SiO₂", "HSE06": 2.1, "HISS": 2.31, "r²SCAN": 1.98, "RPBE": 2.07}, {"member": "a dangling bond on O, backed by one Si, at H182, 1.1 Å into the amorphous SiO₂ from interface 2, monolayer MoS₂ over amorphous SiO₂", "HSE06": 3.01, "HISS": 3.2, "r²SCAN": 2.95, "RPBE": 2.98}], "agreement": {"margin": 0.05, "all methods": {"on_each_member's_sign": {"agree": 2, "disagree": 0}, "on_each_pair's_order": {"agree": 1, "disagree": 0}}, "HISS against HSE06": {"on_each_member's_sign": {"agree": 2, "disagree": 0}, "on_each_pair's_order": {"agree": 1, "disagree": 0}, "mean_difference": 0.2, "mean_absolute_difference_as_percent_of_the_mean_size": 7.8, "mean_absolute_difference_in_changes_between_members_as_percent_of_their_mean_size": 2.2}, "r²SCAN against HSE06": {"on_each_member's_sign": {"agree": 2, "disagree": 0}, "on_each_pair's_order": {"agree": 1, "disagree": 0}, "mean_difference": -0.09, "mean_absolute_difference_as_percent_of_the_mean_size": 3.5, "mean_absolute_difference_in_changes_between_members_as_percent_of_their_mean_size": 6.6}, "RPBE against HSE06": {"on_each_member's_sign": {"agree": 2, "disagree": 0}, "on_each_pair's_order": {"agree": 1, "disagree": 0}, "mean_difference": -0.03, "mean_absolute_difference_as_percent_of_the_mean_size": 1.2, "mean_absolute_difference_in_changes_between_members_as_percent_of_their_mean_size": 0.0}}}, {"quantity": "the reaction energy, in eV", "methods_and_checks": ["Plane-wave PAW DFT, with waves that fade out about a cutoff of 510 eV and end at 561, the one k-point (¼, ¼, ¼) and 0.01 eV of Gaussian smearing. A learned potential proposed each route, and r²SCAN and HSE06 each relaxed its ends and its elastic band, unless a member's note says otherwise. The other hybrids are single points on HSE06's path, and the other functionals on r²SCAN's. Each member has its own lowest route, so the partner atoms can differ, as well as what the series changes. A route has a start and an end. Each is this route's own local minimum, with the reactants or the products side by side, and their lowest form can lie well under it. In this stack r²SCAN has rVV10 and HSE06 has D3(BJ), and the others have no dispersion. Against 10 measured activation energies of H₂'s reaction with dangling bonds and of the H's loss, with zero-point terms, HSE06 was 0.35 eV off on average (16% of their size). That missed our marks, but beat predicting no change between like cases. The others' mean misses were: HISS 0.36 eV (17%), r²SCAN 0.39 eV (18%). At the Si and Ge of a channel, its barriers counted from H₂ in the gas were on average 0.33 eV too low (21%), and its energies to free an H atom 0.48 eV too high (18%). Some of the measured barriers count from H₂ dissolved in the oxide, which could move that first error by 0.1 eV (6%) either way. Those are all in Si, SiGe, SiC or SiO₂, and no other material's, passivant's or step's energy was checked."], "members": [{"member": "a dangling bond on O, backed by one Si, at H179, 1.6 Å into the amorphous SiO₂ from interface 1, monolayer MoS₂ under amorphous SiO₂", "HSE06": 0.0, "HISS": 0.0, "r²SCAN": 0.0, "RPBE": 0.0}, {"member": "a dangling bond on O, backed by one Si, at H182, 1.1 Å into the amorphous SiO₂ from interface 2, monolayer MoS₂ over amorphous SiO₂", "HSE06": 0.01, "HISS": 0.05, "r²SCAN": 0.0, "RPBE": 0.06}], "agreement": {"margin": 0.05, "all methods": {"on_each_member's_sign": {"agree": 0, "disagree": 0, "too_close_to_tell": 2}, "on_each_pair's_order": {"agree": 0, "disagree": 0, "too_close_to_tell": 1}}, "HISS against HSE06": {"on_each_member's_sign": {"agree": 0, "disagree": 0, "too_close_to_tell": 2}, "on_each_pair's_order": {"agree": 0, "disagree": 0, "too_close_to_tell": 1}, "mean_difference": 0.02, "mean_absolute_difference_as_percent_of_the_mean_size": null, "mean_absolute_difference_in_changes_between_members_as_percent_of_their_mean_size": null}, "r²SCAN against HSE06": {"on_each_member's_sign": {"agree": 0, "disagree": 0, "too_close_to_tell": 2}, "on_each_pair's_order": {"agree": 0, "disagree": 0, "too_close_to_tell": 1}, "mean_difference": -0.005, "mean_absolute_difference_as_percent_of_the_mean_size": null, "mean_absolute_difference_in_changes_between_members_as_percent_of_their_mean_size": null}, "RPBE against HSE06": {"on_each_member's_sign": {"agree": 0, "disagree": 0, "too_close_to_tell": 2}, "on_each_pair's_order": {"agree": 0, "disagree": 0, "too_close_to_tell": 1}, "mean_difference": 0.025, "mean_absolute_difference_as_percent_of_the_mean_size": null, "mean_absolute_difference_in_changes_between_members_as_percent_of_their_mean_size": null}}}, {"quantity": "the top's height over the separated reactants, with the site neutral, any molecule in the gas and any carrier at the band edge of monolayer MoS₂, in eV", "methods_and_checks": ["Plane-wave PAW DFT, with waves that fade out about a cutoff of 510 eV and end at 561, the one k-point (¼, ¼, ¼) and 0.01 eV of Gaussian smearing. A learned potential proposed each route, and r²SCAN and HSE06 each relaxed its ends and its elastic band, unless a member's note says otherwise. The other hybrids are single points on HSE06's path, and the other functionals on r²SCAN's. Each member has its own lowest route, so the partner atoms can differ, as well as what the series changes. A route has a start and an end. Each is this route's own local minimum, with the reactants or the products side by side, and their lowest form can lie well under it. In this stack r²SCAN has rVV10 and HSE06 has D3(BJ), and the others have no dispersion. Against 10 measured activation energies of H₂'s reaction with dangling bonds and of the H's loss, with zero-point terms, HSE06 was 0.35 eV off on average (16% of their size). That missed our marks, but beat predicting no change between like cases. The others' mean misses were: HISS 0.36 eV (17%), r²SCAN 0.39 eV (18%). At the Si and Ge of a channel, its barriers counted from H₂ in the gas were on average 0.33 eV too low (21%), and its energies to free an H atom 0.48 eV too high (18%). Some of the measured barriers count from H₂ dissolved in the oxide, which could move that first error by 0.1 eV (6%) either way. Those are all in Si, SiGe, SiC or SiO₂, and no other material's, passivant's or step's energy was checked."], "members": [{"member": "a dangling bond on O, backed by one Si, at H179, 1.6 Å into the amorphous SiO₂ from interface 1, monolayer MoS₂ under amorphous SiO₂", "HSE06": 1.93, "HISS": 2.26, "r²SCAN": 1.87, "RPBE": 2.1}, {"member": "a dangling bond on O, backed by one Si, at H182, 1.1 Å into the amorphous SiO₂ from interface 2, monolayer MoS₂ over amorphous SiO₂", "HSE06": 2.87, "HISS": 3.2, "r²SCAN": 2.84, "RPBE": 3.04}], "agreement": {"margin": 0.05, "all methods": {"on_each_member's_sign": {"agree": 2, "disagree": 0}, "on_each_pair's_order": {"agree": 1, "disagree": 0}}, "HISS against HSE06": {"on_each_member's_sign": {"agree": 2, "disagree": 0}, "on_each_pair's_order": {"agree": 1, "disagree": 0}, "mean_difference": 0.33, "mean_absolute_difference_as_percent_of_the_mean_size": 13.7, "mean_absolute_difference_in_changes_between_members_as_percent_of_their_mean_size": 0.0}, "r²SCAN against HSE06": {"on_each_member's_sign": {"agree": 2, "disagree": 0}, "on_each_pair's_order": {"agree": 1, "disagree": 0}, "mean_difference": -0.045, "mean_absolute_difference_as_percent_of_the_mean_size": 1.9, "mean_absolute_difference_in_changes_between_members_as_percent_of_their_mean_size": 3.2}, "RPBE against HSE06": {"on_each_member's_sign": {"agree": 2, "disagree": 0}, "on_each_pair's_order": {"agree": 1, "disagree": 0}, "mean_difference": 0.17, "mean_absolute_difference_as_percent_of_the_mean_size": 7.1, "mean_absolute_difference_in_changes_between_members_as_percent_of_their_mean_size": 0.0}}}]}